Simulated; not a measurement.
{"formula": "C12H32Br2CoO10", "space_group": "P-1", "property": "electric field gradients and quadrupole couplings", "method": {"name": "r²SCAN+rVV10", "program": "dft", "known_error": "In our tests on 74 crystals, none a known magnet or with a U, 83 quadrupole couplings lay typically 10% from the measured ones, but small ones can be far off, and in four salts with nearly degenerate d orbitals Fe's Mössbauer splittings were mostly 1.6 to 3 times too large."}, "notes": ["The gradients are for atoms at rest. Vzz is the tensor's principal value of largest size. A coupling is the size of eQVzz/h, for the isotope's tabulated quadrupole moment Q (Stone, IAEA, INDC(NDS)-0833, 2021). A site's number counts its element's sites in the structure's order.", "The gradients are those of the magnetic state, whose order, uneven filling of the orbitals or slight distortion can give a site a gradient or an asymmetry that the structure's symmetry forbids. Where it makes a site's atoms differ, the largest is given. An NQR line leaves out the hyperfine field of that order, which would split it.", "Our tests had no ²H. Where water or a CH₃, NH₃ or NH₄ group turns, a measured coupling is an average, and can be far smaller.", "The remaining notes are on the crystal's structure and ground state.", "Without a U, the gap in r²SCAN+rVV10 of a compound with moments on an open d shell can be several times too narrow.", "r²SCAN+rVV10 can choose the wrong magnetic order, or give one to a crystal that really has none."], "caution": "Some of these results are doubtful; see the notes after them.", "structure": {"cell": {"a": 6.369, "b": 8.738, "c": 9.543, "alpha": 103.33, "beta": 100.04, "gamma": 91.41}, "sites": [["Co", "1a", 0, 0, 0], ["H", "2i", 0.0085, 0.8408, 0.198], ["H", "2i", 0.0849, 0.583, 0.3444], ["H", "2i", 0.1543, 0.2566, 0.9329], ["H", "2i", 0.1192, 0.7877, 0.7781], ["H", "2i", 0.1799, 0.1702, 0.4716], ["H", "2i", 0.1454, 0.5648, 0.9138], ["H", "2i", 0.2077, 0.8697, 0.5836], ["H", "2i", 0.2431, 0.4145, 0.3366], ["H", "2i", 0.2673, 0.4443, 0.6039], ["H", "2i", 0.3101, 0.153, 0.6494], ["H", "2i", 0.326, 0.8978, 0.8606], ["H", "2i", 0.3359, 0.914, 0.4436], ["H", "2i", 0.3525, 0.629, 0.5748], ["H", "2i", 0.3542, 0.5879, 0.1627], ["H", "2i", 0.3839, 0.6074, 0.8512], ["H", "2i", 0.4082, 0.7619, 0.1029], ["C", "2i", 0.1288, 0.4834, 0.3932], ["C", "2i", 0.1791, 0.1062, 0.5577], ["C", "2i", 0.1966, 0.9327, 0.4962], ["C", "2i", 0.2169, 0.5427, 0.555], ["C", "2i", 0.3176, 0.5539, 0.9286], ["C", "2i", 0.4247, 0.635, 0.0827], ["O", "2i", 0.0143, 0.8684, 0.3855], ["O", "2i", 0.0185, 0.1933, 0.9094], ["O", "2i", 0.0567, 0.6211, 0.6273], ["O", "2i", 0.1718, 0.8816, 0.8558], ["O", "2i", 0.3515, 0.3889, 0.897], ["Br", "2i", 0.3454, 0.1129, 0.1934]], "relaxed_in": "r²SCAN+rVV10", "starting_structure": "a measured one from the Crystallography Open Database"}, "values": {"sites": {"Co": {"Vzz_1e21_V_per_m2": -11.4, "asymmetry": 0.48, "isotope": "59Co", "quadrupole_coupling_size_MHz": 115, "highest_NQR_line_MHz": 24.1}, "H1": {"Vzz_1e21_V_per_m2": 3.34, "asymmetry": 0.13, "isotope": "2H", "quadrupole_coupling_size_MHz": 0.231, "highest_NQR_line_MHz": 0.18}, "H2": {"Vzz_1e21_V_per_m2": 2.54, "asymmetry": 0.08, "isotope": "2H", "quadrupole_coupling_size_MHz": 0.175, "highest_NQR_line_MHz": 0.135}, "H3": {"Vzz_1e21_V_per_m2": 3.56, "asymmetry": 0.1, "isotope": "2H", "quadrupole_coupling_size_MHz": 0.246, "highest_NQR_line_MHz": 0.19}, "H4": {"Vzz_1e21_V_per_m2": 3.5, "asymmetry": 0.15, "isotope": "2H", "quadrupole_coupling_size_MHz": 0.242, "highest_NQR_line_MHz": 0.19}, "H5": {"Vzz_1e21_V_per_m2": 2.58, "asymmetry": 0.06, "isotope": "2H", "quadrupole_coupling_size_MHz": 0.179, "highest_NQR_line_MHz": 0.136}, "H6": {"Vzz_1e21_V_per_m2": 2.74, "asymmetry": 0.06, "isotope": "2H", "quadrupole_coupling_size_MHz": 0.189, "highest_NQR_line_MHz": 0.145}, "H7": {"Vzz_1e21_V_per_m2": 2.68, "asymmetry": 0.06, "isotope": "2H", "quadrupole_coupling_size_MHz": 0.185, "highest_NQR_line_MHz": 0.141}, "H8": {"Vzz_1e21_V_per_m2": 2.61, "asymmetry": 0.07, "isotope": "2H", "quadrupole_coupling_size_MHz": 0.18, "highest_NQR_line_MHz": 0.138}, "H9": {"Vzz_1e21_V_per_m2": 2.59, "asymmetry": 0.07, "isotope": "2H", "quadrupole_coupling_size_MHz": 0.179, "highest_NQR_line_MHz": 0.137}, "H10": {"Vzz_1e21_V_per_m2": 2.71, "asymmetry": 0.08, "isotope": "2H", "quadrupole_coupling_size_MHz": 0.187, "highest_NQR_line_MHz": 0.144}, "H11": {"Vzz_1e21_V_per_m2": 3.52, "asymmetry": 0.14, "isotope": "2H", "quadrupole_coupling_size_MHz": 0.243, "highest_NQR_line_MHz": 0.191}, "H12": {"Vzz_1e21_V_per_m2": 2.74, "asymmetry": 0.08, "isotope": "2H", "quadrupole_coupling_size_MHz": 0.189, "highest_NQR_line_MHz": 0.146}, "H13": {"Vzz_1e21_V_per_m2": 2.64, "asymmetry": 0.08, "isotope": "2H", "quadrupole_coupling_size_MHz": 0.183, "highest_NQR_line_MHz": 0.14}, "H14": {"Vzz_1e21_V_per_m2": 2.63, "asymmetry": 0.07, "isotope": "2H", "quadrupole_coupling_size_MHz": 0.182, "highest_NQR_line_MHz": 0.139}, "H15": {"Vzz_1e21_V_per_m2": 2.6, "asymmetry": 0.07, "isotope": "2H", "quadrupole_coupling_size_MHz": 0.18, "highest_NQR_line_MHz": 0.138}, "H16": {"Vzz_1e21_V_per_m2": 2.63, "asymmetry": 0.06, "isotope": "2H", "quadrupole_coupling_size_MHz": 0.182, "highest_NQR_line_MHz": 0.139}, "C1": {"Vzz_1e21_V_per_m2": 4.15, "asymmetry": 0.25}, "C2": {"Vzz_1e21_V_per_m2": 4.09, "asymmetry": 0.19}, "C3": {"Vzz_1e21_V_per_m2": 4.04, "asymmetry": 0.17}, "C4": {"Vzz_1e21_V_per_m2": 3.97, "asymmetry": 0.16}, "C5": {"Vzz_1e21_V_per_m2": 4.01, "asymmetry": 0.16}, "C6": {"Vzz_1e21_V_per_m2": 4.02, "asymmetry": 0.26}, "O1": {"Vzz_1e21_V_per_m2": -19.0, "asymmetry": 0.8, "isotope": "17O", "quadrupole_coupling_size_MHz": 11.8, "highest_NQR_line_MHz": 3.21}, "O2": {"Vzz_1e21_V_per_m2": -12.7, "asymmetry": 0.74, "isotope": "17O", "quadrupole_coupling_size_MHz": 7.85, "highest_NQR_line_MHz": 2.17}, "O3": {"Vzz_1e21_V_per_m2": -19.1, "asymmetry": 0.8, "isotope": "17O", "quadrupole_coupling_size_MHz": 11.8, "highest_NQR_line_MHz": 3.24}, "O4": {"Vzz_1e21_V_per_m2": -15.0, "asymmetry": 0.6, "isotope": "17O", "quadrupole_coupling_size_MHz": 9.27, "highest_NQR_line_MHz": 2.62}, "O5": {"Vzz_1e21_V_per_m2": -18.4, "asymmetry": 0.84, "isotope": "17O", "quadrupole_coupling_size_MHz": 11.4, "highest_NQR_line_MHz": 3.09}, "Br": {"Vzz_1e21_V_per_m2": 11.2, "asymmetry": 0.34, "Vzz_axis": "at 50° to the line to its nearest atom, an H", "isotope": "79Br", "quadrupole_coupling_size_MHz": 83.4, "highest_NQR_line_MHz": 42.5}}}, "ground_state": {"method": "r²SCAN+rVV10", "program": "dft", "energy_above_hull_meV_per_atom": 158, "magnetic_order": "antiferromagnetic"}, "notes_on_the_results": {"notes": ["By Löwdin's projections, Br's p orbital along the axis of Vzz holds 1.83 electrons, and the two across it 1.92 each on average. These counts move charge from anions to cations, so they compare only between sites with like neighbours, and to about 0.03 electron. In our tests an imbalance of under 0.2 electron followed the gradient poorly.", "Where the asymmetry is near 1, Vzz's sign and axis say little.", "The remaining notes are on the crystal's structure and ground state.", "Its volume ends 6% smaller than in the measured structure from which it began. The calculation leaves out thermal and zero-point expansion."]}, "run_times": {"this_property": ["r²SCAN+rVV10 single point with electric field gradients (114 atoms, 48 k-points, spin-polarised): 3.4 min on 16 vCPUs (Intel Xeon).", "r²SCAN+rVV10 single point (114 atoms, 48 k-points, spin-polarised): 8.0 min on 16 vCPUs (Intel Xeon).", "Together these used 3.0 vCPU-hours."]}}